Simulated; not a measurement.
{"material": "amorphous SiO₂/largely crystalline HfO₂ with an oxide layer of 75% Ca and 25% La", "family": "dipole layers between amorphous silica and largely crystalline hafnia", "design": {"dopant": "La", "codopant": "Ca", "share": 75}, "added_cations_1e14_per_cm2": {"Ca": 5.44, "La": 1.81}, "method": "Learned potentials made this structure. NEP89 quenched the two films, and PET-MAD relaxed them, and then, with every mass set to 25 u, melted the middle of the stack at 5000 K, held it at 3200 K for 4.5 ps, cooled it to 1400 K in 9 ps and then to 100 K, and relaxed it. r²SCAN at 500 eV (PAW, Γ point, dipole correction) then relaxed it for up to 12 steps, towards 0.12 eV/Å. Atoms tagged 0 stayed where the potentials put them, and those tagged 2 moved as one body. The undoped stacks' and crystalline oxides' values were calculated beforehand in the DFT code, with the same PAW files. A threshold shift is the vacuum step of a blank, which is the same stack with a layer of HfO₂, less this stack's.", "check_against_measurements": "This method missed its check: for six elements, differences between mean shifts were 0.32 V off, where 0.25 was allowed and predicting no change gives 0.44. That supports a large change's direction, and not its size. The other quantities are unchecked. No measured shift was compared for Ca.", "limits": "There is no silicon channel, gate metal or fixed charge, and the layer was put at the interface by hand. The potentials have no explicit long-range electrostatics. PET-MAD's energies favour large dipoles more than r²SCAN's do, so it probably exaggerates differences between layers. The slab's free faces can set its gap. The melt's height is fixed by an assumed volume for each oxide, which the added thickness mostly repeats.", "note": "This is one small glass. Its step scatters from glass to glass by 0.6 to 1.2 V, depending on the layer, so only the mean of many is a prediction. A state's shares are as the DFT code divides it among the atoms, and another division would give other shares.", "zero_of_the_shifts": "The blank only adds HfO₂ to HfO₂, which should shift nothing, yet its vacuum step lies 0.26 ± 0.05 V from that of the stack with no layer, for an unknown cause. So the zero of these shifts is unsure by about that much, and those from the blank were mostly more negative than the measured ones.", "threshold_shift_of_all_cells_V": {"mean": -0.811, "standard_error": 0.077, "cells": 128, "mean_from_the_stack_with_no_layer": -0.547}, "r2SCAN": {"vacuum_step_hafnia_less_silica_eV": -2.345, "slab_gap_eV": 2.897, "highest_filled_state_shares": {"O": 0.93, "Si": 0.04, "Hf": 0.0, "La": 0.0, "Ca": 0.03}, "lowest_empty_state_shares": {"O": 0.42, "Si": 0.0, "Hf": 0.55, "La": 0.02, "Ca": 0.02}, "threshold_shift_V": 0.719, "largest_force_left_eV_per_angstrom": 0.088, "dopants": {"Ca": {"effective_coordination_number": 4.9, "oxygen_bond_angstrom": 2.349, "share_of_its_oxygens_on_Si": 0.37, "share_of_its_oxygens_on_Hf": 0.74}, "La": {"effective_coordination_number": 5.06, "oxygen_bond_angstrom": 2.428, "share_of_its_oxygens_on_Si": 0.64, "share_of_its_oxygens_on_Hf": 0.36}}, "Si_O_Si_bridges": 42, "oxygens_on_one_Si": 12, "O_O_bonds": 0}, "structure_from_the_learned_potentials": {"cell_angstrom": [10.5, 10.5, 29.0], "elements": "O Si O O O O O O O O O O O Si Si Si O O Si Si O O O O Si Si O Si Si O Si O Si O O O O Si O Si Si O O O Si O O O O O Si O O O O O O O Si O Si O Si O O Si Si Si Si O O O O Hf O O O Hf O O O Hf O O Hf O O Hf Hf O O Hf O O O O Hf O O O O Hf Hf O Hf O Hf Hf O Hf O O O Hf O O Hf O O Hf O O O Hf Hf O Hf O O O O Hf Hf O O Hf O O O O O Hf O O O O La Ca La Ca O O Ca O Ca O Ca Ca O O O", "tags": "10011000111011110011001000001110011011000111110101101001111000011100110012112122211122112221111112212122222121121222112122112111221221122111222111111111111111111", "positions_angstrom": [[8.848, 8.958, 13.131], [8.002, 7.991, 6.222], [7.133, 3.147, 7.592], [7.804, 6.655, 9.689], [1.908, 3.29, 11.63], [8.863, 3.274, 5.685], [6.727, 7.056, 5.835], [1.797, 2.548, 8.671], [9.947, 4.249, 12.525], [9.491, 5.564, 18.107], [6.436, 5.403, 12.843], [3.029, 1.208, 6.757], [0.749, 0.211, 9.231], [7.888, 10.188, 13.665], [0.97, 0.492, 13.133], [6.038, 5.888, 14.356], [7.755, 9.486, 5.56], [6.931, 1.698, 5.336], [6.085, 4.183, 11.857], [5.213, 8.82, 14.605], [6.109, 5.636, 7.968], [7.339, 0.576, 7.696], [10.318, 2.37, 10.562], [2.779, 5.827, 8.573], [5.842, 5.8, 6.38], [6.678, 1.872, 8.463], [9.803, 2.257, 8.14], [6.895, 0.259, 6.137], [3.37, 6.584, 9.902], [4.533, 3.723, 11.893], [0.309, 3.078, 11.898], [10.271, 7.116, 8.353], [10.006, 3.238, 6.822], [4.614, 1.71, 14.27], [0.243, 1.948, 13.123], [5.298, 10.439, 6.139], [6.477, 4.566, 10.356], [6.513, 1.445, 11.547], [10.113, 4.796, 7.268], [2.876, 5.554, 6.973], [8.895, 7.682, 9.011], [6.872, 2.842, 12.353], [7.338, 0.28, 12.274], [2.76, 7.947, 10.484], [9.95, 8.705, 11.876], [4.942, 0.998, 11.703], [8.03, 8.326, 7.806], [2.938, 5.641, 11.228], [1.516, 6.285, 6.388], [5.106, 7.253, 14.153], [4.122, 0.728, 13.106], [4.183, 9.732, 8.305], [6.973, 1.738, 10.045], [0.881, 2.665, 6.173], [4.234, 6.1, 6.25], [9.351, 8.504, 10.386], [4.365, 9.598, 13.443], [2.854, 4.685, 13.669], [3.042, 4.285, 12.108], [3.01, 3.944, 6.78], [10.464, 6.344, 6.929], [6.355, 4.455, 5.565], [4.367, 0.51, 7.343], [0.674, 10.382, 14.58], [2.548, 0.651, 12.678], [6.373, 5.942, 9.495], [2.219, 2.569, 7.092], [7.271, 3.165, 5.98], [0.426, 1.738, 9.175], [5.005, 6.684, 10.0], [9.401, 7.14, 5.923], [5.075, 1.674, 8.245], [6.08, 6.852, 17.668], [9.176, 9.926, 23.236], [6.901, 4.663, 18.921], [1.976, 1.638, 17.941], [5.676, 8.462, 21.843], [9.235, 8.105, 19.194], [2.176, 0.685, 21.656], [2.176, 3.21, 21.845], [7.426, 0.719, 23.612], [7.763, 5.918, 17.083], [2.542, 4.334, 16.661], [4.495, 9.09, 16.019], [7.425, 7.344, 22.133], [3.924, 5.97, 23.604], [8.46, 0.725, 14.718], [0.74, 1.144, 16.269], [2.176, 9.927, 23.238], [3.927, 8.778, 23.664], [9.174, 0.68, 21.654], [5.658, 6.168, 19.465], [9.501, 0.956, 17.476], [7.498, 7.212, 20.008], [4.657, 2.97, 17.265], [7.741, 2.232, 19.735], [9.276, 0.824, 19.442], [3.926, 0.72, 23.608], [2.176, 8.46, 21.846], [7.418, 6.243, 15.099], [5.676, 5.936, 21.651], [2.214, 6.229, 19.566], [3.926, 2.095, 22.137], [9.176, 3.205, 21.848], [5.676, 4.679, 23.233], [7.423, 3.53, 23.663], [3.924, 7.346, 22.135], [0.59, 4.934, 16.931], [7.425, 8.778, 23.66], [3.621, 3.502, 15.22], [8.005, 9.732, 19.249], [0.427, 3.527, 23.663], [3.465, 9.779, 18.614], [5.677, 9.928, 23.236], [9.177, 8.457, 21.845], [0.423, 5.968, 23.613], [1.984, 0.347, 19.489], [3.959, 7.34, 20.01], [9.179, 5.929, 21.652], [3.049, 3.321, 18.578], [2.17, 5.934, 21.654], [3.926, 3.529, 23.663], [1.342, 4.464, 19.011], [2.641, 8.434, 16.836], [0.425, 7.34, 22.138], [1.332, 9.806, 17.023], [6.616, 2.818, 17.974], [3.974, 4.934, 19.328], [0.426, 8.776, 23.664], [7.425, 5.971, 23.604], [8.8, 7.925, 17.236], [2.175, 4.678, 23.236], [7.425, 2.092, 22.138], [1.846, 6.823, 17.678], [3.641, 1.911, 19.934], [0.426, 2.092, 22.137], [5.676, 3.212, 21.842], [0.19, 9.759, 19.537], [7.626, 3.794, 16.59], [0.388, 1.917, 20.063], [5.678, 0.686, 21.656], [9.176, 4.677, 23.237], [0.424, 0.717, 23.608], [2.02, 7.817, 15.07], [0.315, 7.521, 12.564], [2.426, 1.876, 15.447], [8.981, 3.611, 14.496], [5.656, 10.027, 19.606], [2.561, 7.448, 12.898], [4.13, 0.764, 16.771], [0.422, 7.143, 20.042], [5.241, 4.719, 15.074], [10.184, 7.823, 14.905], [0.041, 3.139, 16.198], [7.826, 10.081, 16.757], [10.054, 5.656, 15.436], [2.72, 10.086, 9.825], [9.192, 4.354, 19.872], [6.743, 9.367, 14.593], [0.414, 10.028, 11.941], [6.227, 0.841, 17.703]]}, "structure_after_r2SCAN": {"cell_angstrom": [10.5, 10.5, 29.0], "elements": "O Si O O O O O O O O O O O Si Si Si O O Si Si O O O O Si Si O Si Si O Si O Si O O O O Si O Si Si O O O Si O O O O O Si O O O O O O O Si O Si O Si O O Si Si Si Si O O O O Hf O O O Hf O O O Hf O O Hf O O Hf Hf O O Hf O O O O Hf O O O O Hf Hf O Hf O Hf Hf O Hf O O O Hf O O Hf O O Hf O O O Hf Hf O Hf O O O O Hf Hf O O Hf O O O O O Hf O O O O La Ca La Ca O O Ca O Ca O Ca Ca O O O", "tags": "10011000111011110011001000001110011011000111110101101001111000011100110012112122211122112221111112212122222121121222112122112111221221122111222111111111111111111", "positions_angstrom": [[8.99, 8.837, 13.099], [8.002, 7.991, 6.222], [7.133, 3.147, 7.592], [7.826, 6.639, 9.696], [2.002, 3.098, 11.649], [8.863, 3.274, 5.685], [6.727, 7.056, 5.835], [1.797, 2.548, 8.671], [10.116, 4.048, 12.748], [9.614, 5.367, 18.175], [6.483, 5.274, 12.679], [3.029, 1.208, 6.757], [0.712, 0.241, 9.33], [7.971, 10.018, 13.599], [1.128, 0.265, 13.082], [6.167, 5.68, 14.219], [7.755, 9.486, 5.56], [6.931, 1.698, 5.336], [6.185, 4.022, 11.728], [5.31, 8.568, 14.49], [6.109, 5.636, 7.968], [7.339, 0.576, 7.696], [10.302, 2.475, 10.54], [2.779, 5.827, 8.573], [5.842, 5.8, 6.38], [6.678, 1.872, 8.463], [9.803, 2.257, 8.14], [6.895, 0.259, 6.137], [3.427, 6.457, 9.925], [4.633, 3.556, 11.694], [0.405, 2.94, 11.931], [10.271, 7.116, 8.353], [10.006, 3.238, 6.822], [4.821, 1.44, 14.236], [0.29, 1.651, 12.991], [5.298, 10.439, 6.139], [6.633, 4.421, 10.245], [6.611, 1.302, 11.512], [10.113, 4.796, 7.268], [2.876, 5.554, 6.973], [8.895, 7.682, 9.011], [6.953, 2.7, 12.328], [7.472, 0.136, 12.204], [2.832, 7.827, 10.504], [10.05, 8.51, 11.838], [5.063, 0.809, 11.664], [8.03, 8.326, 7.806], [2.966, 5.484, 11.223], [1.516, 6.285, 6.388], [5.179, 7.01, 14.053], [4.26, 0.514, 13.056], [4.183, 9.732, 8.305], [7.026, 1.666, 10.022], [0.881, 2.665, 6.173], [4.234, 6.1, 6.25], [9.378, 8.485, 10.376], [4.445, 9.373, 13.362], [3.071, 4.417, 13.641], [3.164, 4.098, 12.06], [3.01, 3.944, 6.78], [10.464, 6.344, 6.929], [6.355, 4.455, 5.565], [4.367, 0.51, 7.343], [0.82, 10.173, 14.528], [2.688, 0.522, 12.648], [6.437, 5.853, 9.492], [2.219, 2.569, 7.092], [7.271, 3.165, 5.98], [0.421, 1.769, 9.19], [5.056, 6.512, 10.073], [9.401, 7.14, 5.923], [5.075, 1.674, 8.245], [6.354, 6.272, 17.556], [9.387, 9.451, 23.148], [6.926, 4.016, 19.185], [2.201, 1.241, 17.872], [5.886, 7.987, 21.754], [9.45, 7.569, 19.049], [2.387, 0.21, 21.568], [2.388, 2.736, 21.756], [7.637, 0.244, 23.524], [8.085, 5.628, 16.802], [2.708, 4.04, 16.585], [4.577, 8.758, 15.909], [7.636, 6.869, 22.044], [4.135, 5.495, 23.515], [8.498, 0.57, 14.668], [0.949, 0.839, 16.244], [2.387, 9.452, 23.149], [4.138, 8.303, 23.575], [9.385, 0.205, 21.565], [5.886, 5.688, 19.381], [9.686, 0.576, 17.402], [7.694, 6.744, 19.92], [4.832, 2.625, 17.187], [7.94, 1.698, 19.685], [9.47, 0.32, 19.364], [4.137, 0.245, 23.519], [2.387, 7.986, 21.757], [7.57, 6.122, 14.88], [5.888, 5.462, 21.563], [2.435, 5.831, 19.495], [4.137, 1.62, 22.048], [9.387, 2.73, 21.759], [5.887, 4.204, 23.144], [7.634, 3.055, 23.574], [4.135, 6.871, 22.046], [0.771, 4.592, 16.943], [7.636, 8.303, 23.571], [3.84, 3.228, 15.174], [8.212, 9.232, 19.097], [0.638, 3.052, 23.574], [3.647, 9.349, 18.528], [5.888, 9.454, 23.148], [9.388, 7.982, 21.756], [0.634, 5.493, 23.524], [2.16, -0.101, 19.398], [4.179, 6.908, 19.926], [9.39, 5.454, 21.563], [3.23, 2.92, 18.517], [2.381, 5.459, 21.565], [4.137, 3.054, 23.574], [1.489, 4.064, 18.908], [2.741, 8.06, 16.731], [0.636, 6.865, 22.049], [1.539, 9.492, 16.956], [6.772, 2.425, 17.964], [4.12, 4.53, 19.257], [0.637, 8.302, 23.576], [7.636, 5.496, 23.516], [9.008, 7.596, 17.035], [2.386, 4.203, 23.147], [7.636, 1.618, 22.05], [1.985, 6.451, 17.625], [3.853, 1.5, 19.844], [0.637, 1.617, 22.048], [5.887, 2.737, 21.754], [0.395, 9.274, 19.412], [7.809, 3.498, 16.642], [0.604, 1.417, 19.97], [5.889, 0.211, 21.567], [9.387, 4.202, 23.148], [0.635, 0.242, 23.52], [1.976, 7.446, 15.02], [0.292, 7.22, 12.462], [2.614, 1.616, 15.387], [9.046, 3.086, 14.509], [5.85, 9.586, 19.508], [2.572, 7.313, 12.834], [4.287, 0.413, 16.709], [0.643, 6.713, 19.98], [5.488, 4.456, 14.98], [10.1, 7.311, 14.727], [0.209, 2.807, 16.216], [8.014, 9.721, 16.694], [9.952, 5.265, 15.589], [2.663, 9.948, 9.777], [9.258, 3.912, 19.791], [6.828, 9.154, 14.485], [0.703, 9.683, 11.931], [6.38, 0.448, 17.642]]}, "run_times": ["melt and quench of 2 cells with the learned potential PET-MAD, 64 runs (161 atoms): 1,942 to 5,912 s each on 4 vCPUs (AMD EPYC, Intel Xeon).", "r²SCAN relaxation, 128 runs (161 atoms): 113 to 760 s each on 16 vCPUs (AMD EPYC, Intel Xeon).", "HSE06 single point, 4 runs (161 atoms): 579 to 783 s each on 16 vCPUs (AMD EPYC, Intel Xeon)."]}